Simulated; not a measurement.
{"film": "amorphous In–Zn oxide (In:Zn = 2:1)", "defect": "one added H", "series": "Added H atoms in amorphous In–Zn oxide (In:Zn = 2:1), from site to site", "method": "Plane-wave PAW DFT in our DFT code, at the one k-point (¼, ¼, ¼) and at the film's own fixed lattice. r²SCAN found the structures, with the middle of a smooth cutoff at 330 eV in the searches and then at 540 eV. HSE06, DD-PBE0 and HISS are single points at those structures, at 510 eV. DD-PBE0 has 1/ε∞ = 0.246 of exact exchange, by the film's calculated ε∞, and HISS is a double range-separated hybrid. An even number of electrons was relaxed without spin, and then tested for a lower magnetic state in r²SCAN, but in the hybrids only at saddles with a narrow gap. \"HSE06, relaxed\" is no single point, but has each structure converged again in HSE06. At each charge DFT relaxed starting structures about the site, and for a full shell that stayed there a learned potential proposed more. The lowest form at the site was taken, which needn't be the lowest in the cell. Where hops were searched, it then settled, step by step, into any lower minimum that it reaches with its electrons kept, either over less than 0.2 eV or, if that minimum is no hop away, by a way no higher than its lowest hop. Values are for the settled form unless they say otherwise. H was searched throughout one sphere, of radius 3.5 Å about an O, so its forms lie at different places. At +1 it's a hydroxyl. At −1 it was searched as H⁻ on metal, and separately as a hydroxyl beside two electrons that metals trap within 4.2 Å of the H, and a level takes the lower of those in each method unless it says otherwise. That second search mostly began by drawing two metals together as the O between them made way. It had no learned potential, hops or settling, so how fast its form arises is unknown, and charge 0 wasn't started from it. A formation energy has the Fermi level at the conduction edge, counts O from ½O₂ and H from ½H₂ at rest, and has Kumagai and Oba's correction for a charge's images. A level (q/q′) is the Fermi level at which those charges tie. Levels are counted from the same method's conduction edge in the perfect cell, with its atoms at rest, so a negative one is in the gap and a positive one in the band. That edge is at Γ, from a 2×2×2 mesh. Electrons that spread over more than a quarter of the atoms are the band's, and give no value. Atoms' shares and charges, lengths and harmonic wavenumbers are r²SCAN's. A free energy adds the ideal gas and three modes for each atom that comes or goes, and no other change in the film's vibrations or edges. To see whether the glass itself had relaxed, each full shell's form was undone, with any missing O put back in the best of up to 25 holes. A form one hop away wasn't, and may include such a gain. It's the end of one of the lowest few hops, and others may end lower. In, Ga and Zn count as bonded to O within 2.65, 2.35 and 2.5 Å, and to H within 2.45, 2.2 and 2.25. A bond to O is broken or made if it passes that by 0.15 Å on both sides. Coordinates are in Å from the O, the vacant site, the H or the middle of two H.", "film's_making": "The film is modelled by 8 cubic, periodic and stoichiometric cells of 168 atoms, with no surface and no hydrogen of their own. A learned potential cooled each from a melt, at 30 K/ps from 1,900 to 700 K, at no pressure. Most compositions were cooled more slowly, but those like this one then tend to crystallise. r²SCAN relaxed the cells to zero pressure, though a cube keeps a shear stress of about 1 GPa, and aged them: it put a vacancy (neutral, and +2) or a proton at each O, or a hydride beside each metal atom, relaxed, undid that and relaxed again, and kept any form that was over 0.04 eV lower with no O–O or metal–metal bond. A wider search can still find lower ones. A sputtered or ALD film isn't made so, and its structure may differ.", "known_errors": "At 34 sites r²SCAN's search was repeated with twice the effort and another seed. Of their 60 forms, 49 kept their energy within 0.05 eV. Seven came out lower, by up to 0.4 eV (about 30% of r²SCAN's gap), and four higher, by up to 0.75. Forms in five compositions were relaxed again in cells eight times as large, in r²SCAN at the lower cutoff and with no new search. Some bare vacancies then gave their electrons to the band, and fell by 0.4 to 1.5 eV (30% of r²SCAN's gap or more), so the small cell can hold forms that a film wouldn't. They were all three neutral ones whose filled level lay within 0.3 eV of the conduction edge, three of 13 from there to 0.7, and seven of nine at +1 within 0.6, but none of 13 deeper forms. With electrons kept at the defect, 39 levels moved by 0.05 eV (root mean square; 4% of that gap), and 81 formation energies by 0.06, but 20 others, in which more than five atoms move over 0.5 Å, by 0.18 (15%). At the same structures, 16 r²SCAN levels differed in VASP by 0.04 eV, and 40 formation energies by 0.07 (root mean squares; 3 and 5% of the gap). From each method's conduction edge, 29 levels lay on average 0.57 eV higher in r²SCAN than in the RPA with G₀W₀'s edge, and 0.40 higher in HSE06 (19 and 14% of G₀W₀'s gap). DD-PBE0's and HISS's differed from the RPA's by 2 and 5% of it (root mean squares), though their gaps are 17% wider. Those tests were made before the hydroxyl was searched at −1. With about twice the starts its energy stayed within 0.05 eV at 17 of 24 sites, fell at six, by up to 0.3 eV (about 25% of r²SCAN's gap), and rose at one, by 0.4. A site then also starts from the whole cell's other minima, which lowered about one in eight, by a median of 0.3 eV and up to 1.2. Others may be missed by as much. In cells eight times as large, 20 forms with two electrons trapped beside one H were relaxed again too. Five of the nine whose filled level lay over r²SCAN's conduction edge or within 0.3 eV of it gave them to the band, but none of 11 deeper ones. With their electrons kept, their levels moved by 0.05 eV (root mean square; 3% of r²SCAN's gap). With the hydroxyl, 13 r²SCAN levels differed in VASP by 0.02 eV (2% of the gap), and 11 lay on average 0.57 eV over the RPA's, HSE06's 0.36 over, DD-PBE0's 0.04 under and HISS's 0.06 over (19, 12, 1 and 2% of G₀W₀'s gap). The correction for images puts its whole charge at the H, which by a model of two point charges lowers its level by about 0.02 eV.", "lab_check": "We found no measured thermodynamic level or formation energy of this defect in an amorphous film, so those and their trends with composition are unchecked. r²SCAN and HSE06 make H a shallow donor in crystalline ZnO, In₂O₃ and β-Ga₂O₃, as H or muonium is observed to be, while DD-PBE0 and HISS put its (+1/−1) level 0.3 eV under β-Ga₂O₃'s conduction edge. In dense amorphous InGaZnO₄ each method makes the lowest H⁺ stabler than the lowest H⁻ up to the conduction edge, in all eight cells, and in HSE06 no neutral atom was stable at any of 58 sites, as measured carriers and muons imply. A hydroxyl beside two trapped electrons, which was searched after that check, is stabler than the cell's lowest H⁺ at the edge in one of them in DD-PBE0 and HISS, and in none in r²SCAN or HSE06. With no bar set, H⁻'s filled level there (at the 50 or so sites where it stood out from the valence band) was on average 27% shallower in HSE06 than a measured state that grows with H but may be OH's, and 3 to 6% deeper in HISS and DD-PBE0. Five of hydrogen's harmonic wavenumbers in crystalline ZnO and In₂O₃ were 5.3% from measured ones in r²SCAN (root mean square, with the stretches' anharmonicity taken out), which just misses our bar of 5%. HSE06's gap of amorphous InGaZnO₄ is 21% under measured ones, and DD-PBE0's and HISS's are 8 to 9% over.", "cell": {"atoms": "In48 Zn24 O96", "side_Å": 12.98, "film's_density_g/cm³": 6.48}, "site": "cell 5, site 141, an O that was chosen at random, apart from its cell's others", "cell's_gap_eV": {"r²SCAN": 0.92, "HSE06": 1.98, "DD-PBE0": 2.63, "HISS": 2.87, "HSE06, relaxed": 2.05}, "calculated_static_permittivity_in_the_correction": 14.2, "charges": [{"charge": "+1", "starting_structures": "53, of which 9 went to another place or bonding", "hydrogen_is": "a hydroxyl", "hydrogen": [{"nearest_O_Å": 0.986, "next_O_Å": 1.75, "between_those_O_Å": 2.73, "nearest_O's_metals": "In at 2.19 Å (6 O), In at 2.23 Å (5 O), In at 2.23 Å (5 O)", "Bader_charge_e": 0.6}], "from_the_chosen_site_Å": 1.94, "film's_change": {"furthest_move": "Zn by 1.06 Å", "move_over_0.5_Å": "1 Zn and 1 O", "bonds_broken": "1 In–O and 1 Zn–O", "bonds_made": "1 In–O and 1 Zn–O"}, "atoms_within_3.5_Å_xyz": "H 0.00 0.00 0.00; O -0.66 0.73 -0.06; O 1.01 -1.41 0.18; Zn 0.51 -1.44 -1.78; In -2.22 -0.08 1.33; O -0.48 0.29 2.54; O -0.71 -0.10 -2.56; In -0.19 2.29 1.39; In 1.81 -0.23 2.00; In -0.53 1.92 -1.93; O 1.91 1.70 1.26; O -1.98 -2.18 1.19; In -0.01 -2.78 1.61; O -0.72 -2.94 -1.48; O -0.20 3.43 -0.45; O -3.47 0.04 -0.40", "H's_wavenumbers_cm⁻¹": [3274, 1097, 926], "formation_energy_eV": {"r²SCAN": -1.26, "HSE06": -1.06, "DD-PBE0": -0.78, "HISS": -0.68}, "of_which_the_images'_correction_in_r²SCAN_eV": 0.09, "to_add_for_a_free_energy_eV": {"for its H, against 0.05 bar of H₂": {"100 °C": 0.45}}}, {"charge": "0", "searched_without": "any start from the hydroxyl beside trapped electrons, which with one electron may be a form too, and the lowest", "starting_structures": "2, of which 2 gave electrons to the conduction band", "no_form": "r²SCAN found none here, and the hybrids weren't tried."}, {"charge": "−1", "searched_as": "H⁻ on metal", "starting_structures": "45, of which 3 went to another place or bonding and 13 gave electrons to the conduction band", "hydrogen_is": "H on metal", "hydrogen": [{"nearest_O_Å": 2.694, "its_metals": "Zn at 1.64 Å (4 O)", "Bader_charge_e": -0.45}], "from_the_chosen_site_Å": 2.92, "film's_change": {"furthest_move": "O by 0.99 Å", "move_over_0.5_Å": "1 O", "bonds_broken": "1 In–O", "bonds_made": "2 In–O"}, "atoms_within_3.5_Å_xyz": "H 0.00 0.00 0.00; Zn 1.04 1.18 -0.46; Zn -1.72 -1.61 0.24; O -0.75 2.21 -1.35; In -2.37 1.22 -0.48; O -2.54 -0.01 1.26; O 2.23 0.09 -1.82; O -0.75 -2.27 1.73; O -2.55 -0.77 -1.28; O 2.67 1.09 0.93; O 0.08 1.05 2.84; O 1.98 -2.39 -0.10; In 2.95 -0.95 1.10; O -0.43 -2.17 -2.50; In 1.65 -1.95 -2.27; In -0.05 -0.96 3.32", "H's_wavenumbers_cm⁻¹": [1438, 644, 568], "highest_filled_Kohn–Sham_level_with_over_8%_on_H,_where_near_or_over_the_valence_edge_eV": {"r²SCAN": -0.54, "HSE06": -1.38, "DD-PBE0": -2.02, "HISS": -2.13, "HSE06, relaxed": -1.49}, "formation_energy_eV": {"r²SCAN": 1.39, "HSE06": 1.31, "DD-PBE0": 1.02, "HISS": 0.91, "HSE06, relaxed": 1.27}, "of_which_the_images'_correction_in_r²SCAN_eV": 0.12, "a_lower_form_one_hop_away": {"hop": "H moves among the metals", "barrier_in_r²SCAN_eV": 0.86, "formation_energy_eV": {"r²SCAN": 1.2, "HSE06": 1.16, "DD-PBE0": 0.86, "HISS": 0.8, "HSE06, relaxed": 1.12}}, "to_add_for_a_free_energy_eV": {"for its H, against 0.05 bar of H₂": {"100 °C": 0.28, "250 °C": 0.39}}}, {"charge": "−1", "searched_as": "a hydroxyl beside two trapped electrons", "starting_structures": "99, of which 71 gave electrons to the conduction band and 2 trapped their charge elsewhere in the film", "hydrogen_is": "a hydroxyl", "hydrogen": [{"nearest_O_Å": 0.986, "next_O_Å": 1.67, "between_those_O_Å": 2.66, "nearest_O's_metals": "Zn at 1.93 Å (4 O), Zn at 2.19 Å (5 O), In at 2.44 Å (6 O)", "Bader_charge_e": 0.6}], "trapped_electrons": {"of_the_highest_filled_level": "In with 4 O has 17% (and gains 0.61 e), In with 4 O has 14% (and gains 0.50 e)", "closest_of_those_metals": "In–In at 2.97 Å, against 3.58 in the perfect film"}, "from_the_chosen_site_Å": 2.81, "film's_change": {"furthest_move": "O by 3.00 Å", "move_over_0.5_Å": "2 O and 1 Zn", "bonds_broken": "2 In–O and 1 Zn–O", "bonds_made": "1 In–O and 1 Zn–O"}, "atoms_within_3.5_Å_xyz": "H 0.00 0.00 0.00; O -0.09 -0.30 -0.94; O 0.07 0.44 1.61; Zn 0.92 0.86 -2.11; O -2.52 -0.50 0.23; Zn -1.49 -1.97 -0.85; In 0.25 -1.53 2.23; In -2.20 0.78 -1.50; O -0.61 -2.73 0.65; In -2.10 1.01 1.68; Zn 1.69 1.22 2.09; O -1.87 2.31 -0.07; In 3.08 -1.01 -0.18; O 2.13 -1.95 1.49; O -0.77 1.95 -2.51; O 1.68 2.64 -1.44", "H's_wavenumbers_cm⁻¹": [3253, 1109, 963], "trapped_electrons'_Kohn–Sham_level_eV": {"r²SCAN": -0.56, "HSE06": -1.19, "DD-PBE0": -1.82, "HISS": -1.79, "HSE06, relaxed": -1.23}, "formation_energy_eV": {"r²SCAN": 1.2, "HSE06": 1.02, "DD-PBE0": 0.73, "HISS": 0.78, "HSE06, relaxed": 0.98}, "of_which_the_images'_correction_in_r²SCAN_eV": 0.09, "to_add_for_a_free_energy_eV": {"for its H, against 0.05 bar of H₂": {"100 °C": 0.45}}, "relaxed_at_+1,_in_r²SCAN_at_the_lower_cutoff": {"over_the_form_given_at_+1_eV": -0.01, "film's_furthest_atom_from_its_first_place_Å": 2.37}}], "level_(+1/−1)_from_the_conduction_edge_eV": {"r²SCAN": 1.23, "HSE06": 1.04, "DD-PBE0": 0.75, "HISS": 0.73}, "that_level_with_each_form_at_−1_eV": {"searched as H⁻ on metal": {"r²SCAN": 1.32, "HSE06": 1.19, "DD-PBE0": 0.9, "HISS": 0.79}, "searched as a hydroxyl beside two trapped electrons": {"r²SCAN": 1.23, "HSE06": 1.04, "DD-PBE0": 0.75, "HISS": 0.73}}, "that_level_with_the_lower_forms_one_hop_away_eV": {"r²SCAN": 1.23, "HSE06": 1.04, "DD-PBE0": 0.75, "HISS": 0.73}, "stable_charge_at_the_conduction_edge,_before_any_hop": {"r²SCAN": "+1", "HSE06": "+1", "DD-PBE0": "+1", "HISS": "+1"}, "those_methods_agree_on_it": true, "notes": ["At charge +1, relaxing in HSE06 led to another structure, with a move of 0.8 Å, so that has no value.", "In the second form at −1, the film doesn't go back once the defect is undone, but in r²SCAN stays 1.62 eV over where it began."], "note_on_the_runs": "A run of rough relaxations has up to four, with the time of all and the steps of the longest.", "run_times": ["rough r²SCAN relaxations of a search, in our DFT code, 56 runs (168 to 169 atoms): 60 to 1,418 s each on 4 vCPUs (AMD EPYC, Intel Xeon).", "relaxations with a learned potential, and not DFT, 2 runs (169 atoms): 5 to 11 s each on one shared H100.", "r²SCAN relaxation and single point, in our DFT code, 7 runs (168 to 169 atoms): 152 to 219 s each on 8 vCPUs (AMD EPYC).", "single points in HSE06, DD-PBE0, HISS, with the search for lower states, in our DFT code, 3 runs (168 to 169 atoms): 37 to 56 s each on one H200.", "HSE06 relaxation and single point, in our DFT code, 3 runs (168 to 169 atoms): 25 to 28 s each on one H200.", "r²SCAN force constants by finite differences, in our DFT code, 3 runs (169 atoms): 175 to 402 s each on 8 vCPUs (AMD EPYC).", "rough r²SCAN relaxations of a search, in our DFT code, 2 runs (169 atoms): 59 to 285 s each on 8 vCPUs (AMD EPYC).", "the molecule H₂ in each method, in our DFT code (2 atoms): 141 s on 8 vCPUs (AMD EPYC).", "single points in HSE06, DD-PBE0, HISS, with the search for lower states, in our DFT code (169 atoms): 40 s on one H100.", "HSE06 relaxation and single point, in our DFT code (169 atoms): 32 s on one H100.", "single points in r²SCAN, HSE06, DD-PBE0, HISS, with the search for lower states, in our DFT code (168 atoms): 121 s on one H200.", "single points in HSE06, with the search for lower states, in our DFT code (168 atoms): 36 s on one H200."]}